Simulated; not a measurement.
{"conductor": "Ir (fcc)", "space_group": "Fm-3m (225)", "shape": "a free-standing (111) film", "atoms_in_the_bare_cut's_repeat": "Ir8", "cover_on_the_upper_face": "N", "nominal_thickness_nm_at_r²SCAN's_lattice": 1.78, "series": ["The (111) films of Ir (fcc), with N on the upper face", "Covers on the 1.78 nm (111) film of Ir (fcc)"], "about": "The ballistic conductance counts the channels that are open along the current, with the atoms at rest. It's the most that this perfect periodic structure could pass, with ideal contacts, and isn't a resistivity: a real line conducts far less once it's longer than a mean free path, and roughness can scatter its surface's states most.", "method": "Plane-wave PAW DFT in VASP, in r²SCAN, PBEsol, RPBE and PBEsol+SOC, at 450 eV, with the datasets N and Ir, about 13 Å of vacuum and no dipole correction. The structure is r²SCAN's, and in PBEsol and RPBE it's scaled evenly to that method's own bulk volume, without being relaxed again. PBEsol+SOC adds spin–orbit coupling to PBEsol's converged potential, without further self-consistency. The self-consistent run, which gives the work function, has a Gaussian smearing of 0.06 eV, and k-points that span 60 Å or more. In its fixed potential we took the bands and their slopes at 170 k-points in r²SCAN. Our own script then continued each level linearly across its cell of that mesh, found the chemical potential at 300 K, and averaged the number of open channels over the electrons' energies. The bulk's values are calculated likewise, along the same direction. The nominal thickness is that of a layer that holds the conductor's atoms at the bulk's mean volume for an atom. The adsorption energy is over the bare film and half of a molecule of N2, at 0 K and with no zero-point energy, so a negative one binds. 1 fΩ m² is 10⁻¹⁵ Ω m², and one quantum is 77.5 µS.", "structure_found_by": "It's a flat cut through the crystal. It keeps r²SCAN's bulk lattice along its plane, in the shortest repeat. PBEsol relaxed all its atoms, both as cut and from a shaken start with no symmetry. The shaken one ended no lower, to within 5 meV, so r²SCAN then relaxed the other. Longer repeats and other packings weren't searched, so it needn't be the lowest form, and a real film might reconstruct or break up. One N atom in each 2 of those repeats was then set on the upper face at 6 places in turn, and the whole film was shaken and relaxed in PBEsol. Those ended up to 0.02 eV apart, and r²SCAN relaxed the lowest, in any symmetry that it nearly had and that cost it no energy. It did the same for the next that was over 0.02 eV higher, and this is the lower of the two. Other coverages, other orders and starts beneath the face weren't tried. The cover has one atom in every 2 repeats of the bare film, or 7.8 per nm². It's perfectly ordered, so it changes the bands but scatters nothing. Its atoms lie 2.7 Å apart, in rows that are 4.7 Å apart and run at 60° to [10-1] and 30° to [1-21]. r²SCAN's relaxation has 0.1 eV of smearing, and k-points that span 40 Å or more. With those it also tried a start with parallel moments and one with mixed signs. No moment of 0.1 μB stayed that lowers the cell by 3 meV, so the final runs start with no spin.", "tests": "Our sums gave free electrons' exact conductance within 1% in one, two and three dimensions, but they can miscount at a node or a small gap, usually upwards, unless the mesh there is very fine. Several metals' bulk conductances are within about 1% of those that a second code, our DFT code, gave by another method, and CoSi's and CuAl2's within 3%. A finer mesh moved most tested bulks' by at most about 1%. In seven films, of Cu, Ru, Mo, NiAl, MoP, CoSi and NbAs, a cutoff of 600 eV, 5 Å more vacuum, denser k-points or a finer mesh for the bands moved r²SCAN's conductance by at most 1.1%, its excess energy by 0.4% and its work function by 0.03 eV (0.7%). ", "lab_check": "The conductance hasn't been checked against measurements. The work functions missed our check, on 24 clean faces of ten elements, in films of 1.5 nm or more, against Derry, Kern and Worth's recommended values (as arXiv:1902.07811 quotes them). On average r²SCAN's were 0.28 eV (5.9%) off, PBEsol's 0.20 eV (4.2%) and RPBE's 0.41 eV (8.7%), mostly too low, where our mark was 5%. Their changes between faces were 38 to 43% off, against a mark of 35%, though about 89% had the right sign.", "results": {"r²SCAN": {"ballistic_conductance_along": {"[10-1]": {"in_quanta_of_2e2_over_h_per_nm_of_width": 33.7, "per_area_of_the_cross_section_per_fOhm_m2": 1.47, "the_bulk's_per_fOhm_m2": 2.01, "over_the_bulk's": 0.73, "over_the_bare_film's": 0.844, "quanta_with_the_chemical_potential_shifted_by_eV": {"-0.2": 34.2, "-0.1": 34.5, "+0.1": 33.4, "+0.2": 33.4}, "conductivity_over_the_bulk's_if_all_states_had_one_lifetime": 0.512}, "[1-21]": {"in_quanta_of_2e2_over_h_per_nm_of_width": 33.7, "per_area_of_the_cross_section_per_fOhm_m2": 1.47, "the_bulk's_per_fOhm_m2": 1.99, "over_the_bulk's": 0.738, "over_the_bare_film's": 0.873, "quanta_with_the_chemical_potential_shifted_by_eV": {"-0.2": 34.4, "-0.1": 34.6, "+0.1": 33.6, "+0.2": 34.4}, "conductivity_over_the_bulk's_if_all_states_had_one_lifetime": 0.55}}, "density_of_states_at_the_chemical_potential_per_eV_and_atom_of_the_conductor": 1.02, "the_bulk's_density_of_states": 0.876, "mean_of_the_two_faces'_work_functions_eV": 5.93, "adsorption_energy_eV_per_atom": 0.25}, "PBEsol": {"lengths_scaled_by": 0.9951, "ballistic_conductance_along": {"[10-1]": {"in_quanta_of_2e2_over_h_per_nm_of_width": 33.5, "per_area_of_the_cross_section_per_fOhm_m2": 1.47, "the_bulk's_per_fOhm_m2": 2.04, "over_the_bulk's": 0.718, "over_the_bare_film's": 0.845, "quanta_with_the_chemical_potential_shifted_by_eV": {"-0.2": 34.0, "-0.1": 34.4, "+0.1": 33.5, "+0.2": 33.5}, "conductivity_over_the_bulk's_if_all_states_had_one_lifetime": 0.505}, "[1-21]": {"in_quanta_of_2e2_over_h_per_nm_of_width": 33.7, "per_area_of_the_cross_section_per_fOhm_m2": 1.48, "the_bulk's_per_fOhm_m2": 2.02, "over_the_bulk's": 0.729, "over_the_bare_film's": 0.881, "quanta_with_the_chemical_potential_shifted_by_eV": {"-0.2": 34.2, "-0.1": 34.4, "+0.1": 34.0, "+0.2": 34.6}, "conductivity_over_the_bulk's_if_all_states_had_one_lifetime": 0.545}}, "density_of_states_at_the_chemical_potential_per_eV_and_atom_of_the_conductor": 1.02, "the_bulk's_density_of_states": 0.895, "mean_of_the_two_faces'_work_functions_eV": 5.94, "adsorption_energy_eV_per_atom": 0.04}, "RPBE": {"lengths_scaled_by": 1.0091, "ballistic_conductance_along": {"[10-1]": {"in_quanta_of_2e2_over_h_per_nm_of_width": 33.4, "per_area_of_the_cross_section_per_fOhm_m2": 1.44, "the_bulk's_per_fOhm_m2": 1.99, "over_the_bulk's": 0.723, "over_the_bare_film's": 0.852, "quanta_with_the_chemical_potential_shifted_by_eV": {"-0.2": 33.9, "-0.1": 34.2, "+0.1": 33.2, "+0.2": 32.9}, "conductivity_over_the_bulk's_if_all_states_had_one_lifetime": 0.507}, "[1-21]": {"in_quanta_of_2e2_over_h_per_nm_of_width": 33.6, "per_area_of_the_cross_section_per_fOhm_m2": 1.45, "the_bulk's_per_fOhm_m2": 1.98, "over_the_bulk's": 0.734, "over_the_bare_film's": 0.885, "quanta_with_the_chemical_potential_shifted_by_eV": {"-0.2": 34.1, "-0.1": 34.2, "+0.1": 33.7, "+0.2": 33.8}, "conductivity_over_the_bulk's_if_all_states_had_one_lifetime": 0.546}}, "density_of_states_at_the_chemical_potential_per_eV_and_atom_of_the_conductor": 1.11, "the_bulk's_density_of_states": 0.967, "mean_of_the_two_faces'_work_functions_eV": 5.71, "adsorption_energy_eV_per_atom": 0.54}, "PBEsol+SOC": {"lengths_scaled_by": 0.9951, "ballistic_conductance_along": {"[10-1]": {"in_quanta_of_2e2_over_h_per_nm_of_width": 30.1, "per_area_of_the_cross_section_per_fOhm_m2": 1.32, "the_bulk's_per_fOhm_m2": 1.94, "over_the_bulk's": 0.679, "over_the_bare_film's": 0.798, "quanta_with_the_chemical_potential_shifted_by_eV": {"-0.2": 30.4, "-0.1": 31.1, "+0.1": 30.0, "+0.2": 29.9}, "conductivity_over_the_bulk's_if_all_states_had_one_lifetime": 0.465}, "[1-21]": {"in_quanta_of_2e2_over_h_per_nm_of_width": 31.4, "per_area_of_the_cross_section_per_fOhm_m2": 1.37, "the_bulk's_per_fOhm_m2": 1.92, "over_the_bulk's": 0.716, "over_the_bare_film's": 0.864, "quanta_with_the_chemical_potential_shifted_by_eV": {"-0.2": 31.8, "-0.1": 32.2, "+0.1": 31.6, "+0.2": 31.6}, "conductivity_over_the_bulk's_if_all_states_had_one_lifetime": 0.529}}, "density_of_states_at_the_chemical_potential_per_eV_and_atom_of_the_conductor": 0.974, "the_bulk's_density_of_states": 0.91}}, "agreement_on_the_conductance_per_area": {"[10-1]": {"range_across_methods_as_percent_of_their_mean": 10, "it_is": "below the bulk's in every method"}, "[1-21]": {"range_across_methods_as_percent_of_their_mean": 7, "it_is": "below the bulk's in every method"}}, "inside_the_film": {"about": "In r²SCAN. The shares of the conductance along [10-1] weigh each state by its projections on the atoms' spheres, which favour d orbitals.", "layers": 8, "spacings_of_the_top_layers_in_the_bulk_and_here_A": [[2.224, 2.323], [2.224, 2.195], [2.224, 2.229]], "the_cover": {"atoms_per_nm2": 7.8, "height_over_the_conductor's_highest_atom_A": 1.12, "bonds_within_1.25_times_its_shortest_A": {"Ir": [1.92, 2.01, 2.01]}, "percent_of_the_conductance": 1.1}, "percent_of_the_conductance_by_layer_from_the_top": [["Ir2", 10.3], ["Ir2", 12.6], ["Ir2", 11.1], ["Ir2", 11.6], ["Ir2", 12.2], ["Ir2", 11.2], ["Ir2", 13.8], ["Ir2", 16.1]]}, "structure_in_r²SCAN": {"repeat_A": [[4.086, 2.3591, 0.0], [-1.362, 2.3591, 0.0]], "currents'_directions": {"[10-1]": [1.0, 0.0, 0.0], "[1-21]": [0.0, -1.0, 0.0]}, "atoms_A": [["Ir", 1.369, 0.787, 7.557], ["Ir", 0.01, 0.002, 9.731], ["Ir", 2.735, 1.575, 11.943], ["Ir", 1.372, 0.788, 14.177], ["Ir", 0.012, 0.003, 16.406], ["Ir", 2.75, 1.584, 18.622], ["Ir", 1.39, 0.799, 20.838], ["Ir", -0.068, -0.043, 23.089], ["Ir", 2.73, 3.145, 7.555], ["Ir", 1.37, 2.36, 9.731], ["Ir", 4.097, 3.934, 11.947], ["Ir", 2.737, 3.149, 14.174], ["Ir", 1.37, 2.36, 16.394], ["Ir", 4.109, 3.941, 18.636], ["Ir", 2.75, 3.157, 20.81], ["Ir", 1.234, 2.281, 23.205], ["N", 2.748, 1.583, 24.323]]}, "notes_on_the_results": {"doubts": ["In r²SCAN the cover is unstable to its molecules at this coverage."]}, "run_times": ["r²SCAN relaxation of a bulk crystal, in VASP, 2 runs (1 atoms): 13 to 29 s each on 16 vCPUs (AMD EPYC).", "r²SCAN bands of a bulk crystal, in VASP (1 atoms): 200 s on 16 vCPUs (AMD EPYC).", "PBEsol relaxation of a bulk crystal, in VASP, 2 runs (1 atoms): 6 to 26 s each on 16 vCPUs (AMD EPYC).", "PBEsol bands of a bulk crystal, in VASP (1 atoms): 95 s on 16 vCPUs (AMD EPYC).", "RPBE relaxation of a bulk crystal, in VASP, 2 runs (1 atoms): 7 to 15 s each on 16 vCPUs (AMD EPYC).", "RPBE bands of a bulk crystal, in VASP (1 atoms): 379 s on 16 vCPUs (AMD EPYC).", "PBEsol bands with spin–orbit coupling of a bulk crystal, in VASP (1 atoms): 740 s on 16 vCPUs (AMD EPYC).", "PBEsol relaxation of a film, in VASP, 10 runs (8 to 17 atoms): 134 to 3,501 s each on 16 vCPUs (AMD EPYC).", "r²SCAN relaxation of a film, in VASP, 3 runs (8 to 17 atoms): 187 to 1,920 s each on 16 vCPUs (AMD EPYC).", "r²SCAN single point of a film, in VASP, 7 runs (8 to 17 atoms): 377 to 4,646 s each on 16 vCPUs (AMD EPYC, Intel Xeon).", "r²SCAN bands of a film, in VASP, 2 runs (8 to 17 atoms): 415 to 3,105 s each on 16 vCPUs (AMD EPYC).", "r²SCAN single point of a bulk crystal, in VASP (1 atoms): 42 s on 16 vCPUs (AMD EPYC).", "PBEsol bands of a film, in VASP, 2 runs (8 to 17 atoms): 267 to 1,274 s each on 16 vCPUs (AMD EPYC).", "PBEsol single point of a bulk crystal, in VASP (1 atoms): 28 s on 16 vCPUs (Intel Xeon).", "RPBE bands of a film, in VASP, 2 runs (8 to 17 atoms): 321 to 1,169 s each on 16 vCPUs (AMD EPYC).", "RPBE single point of a bulk crystal, in VASP (1 atoms): 20 s on 16 vCPUs (Intel Xeon).", "PBEsol bands with spin–orbit coupling of a film, in VASP, 2 runs (8 to 17 atoms): 504 to 6,312 s each on 16 vCPUs (AMD EPYC).", "PBEsol relaxation of a film, in VASP, which ended unfinished (17 atoms): 3,666 s on 16 vCPUs (AMD EPYC).", "r²SCAN relaxation of a molecule, in VASP, 2 runs (2 atoms): 21 to 35 s each on 16 vCPUs (AMD EPYC).", "r²SCAN single point of a molecule, in VASP (2 atoms): 20 s on 16 vCPUs (AMD EPYC).", "PBEsol single point of a film, in VASP (8 atoms): 113 s on 16 vCPUs (AMD EPYC).", "PBEsol relaxation of a molecule, in VASP, 2 runs (2 atoms): 8 to 25 s each on 16 vCPUs (AMD EPYC, Intel Xeon).", "PBEsol single point of a molecule, in VASP (2 atoms): 11 s on 16 vCPUs (AMD EPYC).", "RPBE single point of a film, in VASP (8 atoms): 153 s on 16 vCPUs (AMD EPYC).", "RPBE relaxation of a molecule, in VASP, 2 runs (2 atoms): 7 to 18 s each on 16 vCPUs (AMD EPYC, Intel Xeon).", "RPBE single point of a molecule, in VASP (2 atoms): 19 s on 16 vCPUs (AMD EPYC)."]}